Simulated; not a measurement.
{"formula": "DyAs", "space_group": "Fm-3m", "property": "shifts of the vibrations at Γ with pressure", "method": {"name": "harmonic modes at Γ, from force constants by perturbation theory in r²SCAN, in cells with 2% less and more volume, with the shape and atoms relaxed", "program": "Our DFT code, with our own scripts for the modes and their slopes", "known_error": "In our only test on a metal, Sb, the slope was nearly twice the measured one, while in 14 insulators without moments, half of 62 measured slopes, all under 10 cm⁻¹ per GPa, were met within 0.4."}, "notes": ["A Grüneisen parameter is −d ln ν/d ln V, and a slope is that times the frequency over the bulk modulus, both at zero pressure and 0 K.", "In our tests, two codes' Grüneisen parameters differed by up to 0.15 for lines above 170 cm⁻¹, and mostly by up to 0.4 for those from 90 to 150, and none under 90 was compared. For a line near 90 cm⁻¹ that pressure softens fast, they were −5.9 and −4.4.", "In our tests on 20 non-magnetic metals in r²SCAN, 1.5 times the k-points along each axis changed the highest line's Grüneisen parameter by 3% or less in 18, and by 10 and 14% in the other two.", "The k-points can move a metal's low modes far: in our tests a denser mesh raised one by half in one metal, and made a large imaginary one real in another.", "Our tests of these vibrations against measurement had no crystal with a partly filled 4f shell in the core.", "The remaining notes are on the crystal's structure and ground state.", "Dy is calculated as trivalent, with its 4f electrons held in the core, so their moment and levels are left out. Its PAW file is pslibrary's, regenerated with an added f projector that was set by agreement with VASP."], "caution": "Some of these results are doubtful; see the notes after them.", "structure": {"cell": {"a": 5.803}, "sites": [["Dy", "4a", 0, 0, 0], ["As", "4b", 0.5, 0.5, 0.5]], "relaxed_in": "r²SCAN", "starting_structure": "a measured one from the Crystallography Open Database"}, "values": {"highest_mode_slope_cm-1_per_GPa": 4.2, "highest_mode_gruneisen_parameter": 2.2, "least_gruneisen_parameter_of_modes_from_50_cm-1": 2.2, "modes": [{"frequency_cm-1": 158, "symmetry": "T1u", "allowed_in": "infrared", "gruneisen_parameter": 2.2, "slope_cm-1_per_GPa": 4.2, "kinetic_energy_and_motion": "As 68%, Dy 32%"}], "bulk_modulus_GPa": 84}, "ground_state": {"method": "r²SCAN", "program": "our DFT code", "energy_above_hull_meV_per_atom": 0, "magnetic_order_without_4f_moments": "none"}, "notes_on_the_results": {"notes": ["If it's really a metal, free electrons largely hide the infrared lines.", "A separate calculation of its harmonic spectrum, by frozen waves, found no imaginary mode at its own wavevectors."]}, "run_times": {"this_property": ["Our DFT code, r²SCAN relaxation in a fixed cell, 3 runs (2 atoms, 16×16×16 k-mesh, 1 step): 6 to 7 s each on 4 vCPUs (AMD EPYC), summing to 20 s.", "Our DFT code, r²SCAN DFPT Γ-point phonons with their ground state, 3 runs (2 atoms, 16×16×16 k-mesh): 12 to 40 s each on 16 vCPUs, summing to 88 s.", "Together these used 25 vCPU-minutes."]}}